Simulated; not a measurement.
{"material": "ScPt", "space_group": "Pm-3m (221)", "method": "Plane-wave PAW DFT in our DFT code, on a perfect, fully ordered crystal, which may really be disordered, or stable only at another pressure or temperature. The main method, r²SCAN, relaxed it at 0 K within its space group, and searched its primitive cell for a lower electronic or magnetic state. Its Fermi surface is in r²SCAN, PBEsol, LAK (the meta-GGA of Lebeda, Aschebrock and Kümmel), HSE06 and r²SCAN with spin–orbit coupling, all from that structure and any moments, with no further search. Spin–orbit coupling is left out unless it's named. The interpolated bands were cut into sheets at a row of energies, for a thermal mean at 295 K, and Chambers's formula was summed over the electrons' semiclassical orbits on them, without magnetic breakdown. Except in any section on phonons, the scattering isn't calculated. Every state is assumed to have either the same mean free path λ or the same relaxation time, whose size then cancels from the weak-field Hall coefficient.", "definitions": "The Hall tensor R is that of E = (R B) × J, and is negative for electrons. Its mean is a third of its trace. The Hall density is 1/|eR|, from that mean, and counts the carriers only for a single round pocket. ρλ is the resistivity times an equal path, and its mean is that of the mean conductivity. The Hall mobility is the size of the mean R over the mean resistivity, so in an anisotropic metal it mixes directions. It's left out where the anisotropy is extreme, or puts it above the mobility for every choice of axes. The ballistic conductance is per area of the named plane. x lies along a, y in the plane of a and b, and z at right angles to both.", "tests": "Our tests, as shares of a Hall tensor's largest component (or of 0.5e-10 m³/C, if that is more), for assumed scattering: in the main method, finer meshes and sheets moved about 4,000 metals' tensors at 0 K by a median 0.3%, about one in 100 by over 10%, and the worst by 56%. Our own sum over the triangles stands in for the orbits where the usual sheets failed, where ρλ differs over tenfold between directions, or where the tensors at 0 and 295 K lie very far apart. In PBEsol, VASP with BoltzTraP2 repeated 131 cells of up to 8 atoms within a median 2.5% for equal paths and 5% for equal times, though a tenth were over about 20% off, and the worst 73%. The finer settings moved the mean transverse magnetoresistance at 100 T nm by a median 0.3% of itself and up to 20%, where it's over 0.001%. HSE06's k-mesh is twice as coarse as the others', and neither it nor the phonons' meshes were tested.", "lab_check": "Our Hall coefficients missed their lab check, which was fixed beforehand for equal paths. In 15 nonmagnetic compounds at room temperature, two of them silicides and none an aluminide, the main method's differed from the measured ones by a median 59%, with one sign wrong, and 5 of 14 elements' signs were wrong too. For equal times the compounds' differed by 57%, with no sign wrong. With the phonons' own scattering they differed by 39%, with no sign wrong, in the 14 that gave a value. Most of the measurements are of films or were read off figures, and three doubtful ones were left out. Other studies of three of our worst misses, which we looked for only afterwards, differ from those used by up to tenfold and lie nearer to ours, so these figures may overstate our errors up to twofold.", "series": ["The Pt–Sc system: Hall coefficients", "Crystals in Pm-3m with 1 Sc and 1 X in the primitive cell: Hall coefficients"], "doubts": ["Some of these results are doubtful; see the notes after them."], "with_the_phonons'_scattering": {"method": "The linearised Boltzmann equation was solved at 295 K, at each functional's own 0 K lattice and without spin–orbit coupling, with harmonic phonons and their couplings from density-functional perturbation theory. It leaves out thermal expansion, anharmonicity, defects and all other scattering. The mean free path is ρλ over the resistivity, averaged over three axes.", "doubts": ["Some of these results are doubtful; see the notes after them."], "by_method": {"RPBE": {"Hall_coefficient_1e-10_m3_C": 0.026, "resistivity_uohm_cm": 18.7, "mean_free_path_nm": 4.14, "cell_lengths_A": [3.331, 3.331, 3.331]}}, "no_result": {"r²SCAN": "Its harmonic phonons have imaginary modes, of up to 1.1i meV, beside which the scattering has no converged value.", "PBEsol": "Its harmonic phonons have imaginary modes, of up to 1.5i meV, beside which the scattering has no converged value."}, "the_resistivity's_lab_check": "This method missed its lab check. At room temperature the main method differed from the measured phonon-limited resistivities of 10 compounds by a factor of 1.6 on average (7 too low). Studies of one compound can differ by 70%. It differed from 16 less certain values, most of which include defects' resistance, by a factor of 1.9 on average (15 too low).", "notes_on_the_results": {"doubts": ["In RPBE the program puts the Hall tensor's numerical error at over 5%.", "In RPBE the program warned that its phonons hadn't converged with their meshes."]}}, "Hall_coefficient_at_295_K_for_assumed_scattering_1e-10_m3_C": {"r²SCAN": {"equal_mean_free_paths": -0.19, "equal_relaxation_times": 0.015}, "PBEsol": {"equal_mean_free_paths": -0.5, "equal_relaxation_times": -0.085}, "LAK": {"equal_mean_free_paths": -0.046, "equal_relaxation_times": 0.108}, "HSE06": {"equal_mean_free_paths": 0.023, "equal_relaxation_times": 0.086}, "r²SCAN with spin–orbit coupling": {"equal_mean_free_paths": 0.461, "equal_relaxation_times": 0.265}}, "its_mean_for_equal_paths": {"sign": "The methods disagree on its sign.", "range_across_methods_1e-10_m3_C": 0.961, "as_percent_of_their_mean_size": 390.0}, "from_that_mean": {"r²SCAN": {"sign": "as of electrons", "Hall_density_1e22_per_cm3": 32.8, "Hall_density_per_atom": 5.81, "Hall_mobility_for_each_nm_of_path_cm2_V_s": 0.253}, "PBEsol": {"sign": "as of electrons", "Hall_density_1e22_per_cm3": 12.5, "Hall_density_per_atom": 2.21, "Hall_mobility_for_each_nm_of_path_cm2_V_s": 0.682}, "r²SCAN with spin–orbit coupling": {"sign": "as of holes", "Hall_density_1e22_per_cm3": 13.5, "Hall_density_per_atom": 2.4, "Hall_mobility_for_each_nm_of_path_cm2_V_s": 0.557}}, "by_band_in_r²SCAN_for_equal_paths": {"about": "The bands near the Fermi level, upwards in energy, but for those with next to no part. Two that a screw axis sticks together on a face of the zone count as one.", "bands": [{"percent_of_the_conductivity": 81.6, "part_of_the_mean_Hall_coefficient_1e-10_m3_C": 0.344}, {"percent_of_the_conductivity": 18.4, "part_of_the_mean_Hall_coefficient_1e-10_m3_C": -0.534}]}, "magnetoresistance": {"about": "The rise of the resistivity in a field, in % and to no finer than 0.001, for equal paths. It depends only on the field times the path. A mean is over fields and currents along x, y and z. These values have no lab check.", "transverse_mean": {"r²SCAN": {"100 T nm": 0.79, "1000 T nm": 17.0}, "PBEsol": {"100 T nm": 0.77, "1000 T nm": 18.0}, "LAK": {"100 T nm": 0.85, "1000 T nm": 17.0}, "HSE06": {"100 T nm": 0.78, "1000 T nm": 17.0}, "r²SCAN with spin–orbit coupling": {"100 T nm": 0.33, "1000 T nm": 13.0}}, "longitudinal_mean": {"r²SCAN": {"100 T nm": 0.42, "1000 T nm": 8.1}, "PBEsol": {"100 T nm": 0.41, "1000 T nm": 8.0}, "LAK": {"100 T nm": 0.4, "1000 T nm": 7.8}, "HSE06": {"100 T nm": 0.33, "1000 T nm": 7.4}, "r²SCAN with spin–orbit coupling": {"100 T nm": 0.072, "1000 T nm": 3.7}}}, "Fermi_surface": {"r²SCAN": {"rho_lambda_1e-16_ohm_m2": 7.51, "mean_speed_1e5_m_s": 8.51, "ballistic_conductance_1e15_S_m2": {"(001)": 0.861, "(110)": 1.01, "(111)": 1.09}}, "PBEsol": {"rho_lambda_1e-16_ohm_m2": 7.34, "mean_speed_1e5_m_s": 7.78, "ballistic_conductance_1e15_S_m2": {"(001)": 0.892, "(110)": 1.03, "(111)": 1.11}}, "LAK": {"rho_lambda_1e-16_ohm_m2": 7.47, "mean_speed_1e5_m_s": 8.86, "ballistic_conductance_1e15_S_m2": {"(001)": 0.857, "(110)": 1.01, "(111)": 1.1}}, "HSE06": {"rho_lambda_1e-16_ohm_m2": 7.52, "mean_speed_1e5_m_s": 10.1, "ballistic_conductance_1e15_S_m2": {"(001)": 0.851, "(110)": 1.01, "(111)": 1.1}}, "r²SCAN with spin–orbit coupling": {"rho_lambda_1e-16_ohm_m2": 8.28, "mean_speed_1e5_m_s": 8.17, "ballistic_conductance_1e15_S_m2": {"(001)": 0.772, "(110)": 0.907, "(111)": 0.996}}}, "at_0_K": {"Hall_coefficient_1e-10_m3_C": {"r²SCAN": {"equal_mean_free_paths": -0.189, "equal_relaxation_times": 0.02}}, "largest_change_of_a_component_with_finer_meshes_and_sheets_in_r²SCAN": {"equal_mean_free_paths": {"1e-10_m3_C": 0.0, "percent_of_the_largest_component": 0.2}, "equal_relaxation_times": {"1e-10_m3_C": 0.001, "percent_of_the_largest_component": 2.8}}}, "copper_calculated_likewise": {"Hall_coefficient_at_295_K_1e-10_m3_C": {"with_the_phonons'_scattering": {"r²SCAN": -0.399, "PBEsol": -0.389, "RPBE": -0.477}, "equal_mean_free_paths": {"r²SCAN": -0.357, "PBEsol": -0.358, "LAK": -0.35, "HSE06": -0.375}, "equal_relaxation_times": {"r²SCAN": -0.452, "PBEsol": -0.453, "LAK": -0.444, "HSE06": -0.472}}, "transverse_magnetoresistance_at_100_T_nm_percent": {"r²SCAN": 0.027, "PBEsol": 0.027, "LAK": 0.027, "HSE06": 0.028}}, "structure_in_r²SCAN": {"conventional_cell": {"lengths_A": [3.2844, 3.2844, 3.2844], "angles_deg": [90.0, 90.0, 90.0]}, "primitive_vectors_A": [[3.2844, 0.0, 0.0], [0.0, 3.2844, 0.0], [0.0, 0.0, 3.2844]], "fractional_sites": [["Sc", 0.0, 0.0, 0.0], ["Pt", 0.5, 0.5, 0.5]]}, "notes_on_the_results": {"doubts": ["Its lattice has imaginary harmonic phonons at 295 K in r²SCAN and PBEsol, of up to 1.5i meV. Whether the real crystal keeps this structure wasn't calculated. In r²SCAN the program warned that its phonons hadn't converged with their meshes.", "In r²SCAN its bands' parts of the mean Hall coefficient for equal paths nearly cancel, so unequal scattering could change even its sign."]}, "run_times": ["r²SCAN relaxation of the crystal, with a search for lower electronic states, in our DFT code (2 atoms): 25 s on 32 vCPUs (AMD EPYC 9755).", "r²SCAN Fermi sheets at 295 K, with their orbits in a magnetic field, in our DFT code (2 atoms): 98 s on 16 vCPUs (Intel Xeon).", "r²SCAN Fermi sheets at 0 K, with their orbits in a magnetic field, in our DFT code, 2 runs (2 atoms): 16 s each on 16 vCPUs (AMD EPYC, Intel Xeon).", "PBEsol Fermi sheets at 295 K, with their orbits in a magnetic field, in our DFT code (2 atoms): 80 s on 16 vCPUs (Intel Xeon).", "LAK Fermi sheets at 295 K, with their orbits in a magnetic field, in our DFT code (2 atoms): 69 s on 16 vCPUs (AMD EPYC).", "HSE06 Fermi sheets at 295 K, with their orbits in a magnetic field, in our DFT code (2 atoms): 65 s on 16 vCPUs (AMD EPYC).", "r²SCAN with spin–orbit coupling Fermi sheets at 295 K, with their orbits in a magnetic field, in our DFT code (2 atoms): 28 s on 16 vCPUs (AMD EPYC).", "r²SCAN phonons and their Hall coefficient, in our DFT code (2 atoms): 429 s on 32 vCPUs (AMD EPYC 9755).", "PBEsol relaxation of the crystal, with a search for lower electronic states, in our DFT code (2 atoms): 16 s on 32 vCPUs (Intel Xeon).", "PBEsol phonons and their Hall coefficient, in our DFT code (2 atoms): 424 s on 32 vCPUs (AMD EPYC 9755).", "RPBE relaxation of the crystal, with a search for lower electronic states, in our DFT code (2 atoms): 16 s on 32 vCPUs (Intel Xeon).", "RPBE phonons and their Hall coefficient, in our DFT code (2 atoms): 236 s on 32 vCPUs (Intel Xeon)."]}